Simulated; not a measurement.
{"molecule": "AlCl2(OCH2CF3)", "what": "The cross section and rate for the ionisation of dichloro(2,2,2-trifluoroethoxo)aluminium by electrons, with its polarisability, in the gas", "formula": "C2H2AlCl2F3O", "ligands": {"OCH2CF3": "2,2,2-trifluoroethoxo"}, "about": "Each species is calculated as one molecule in vacuum, in its lowest form found. Molecules are chosen to fill series, and some have never been made.", "series": ["The ions of MCl2(OCH2CF3), in the gas", "The ions of AlCl2X, in the gas"], "method": {"structure": "The lowest form found of the neutral, a singlet, from starts that the learned potential OrbMol-v2 proposed. It was relaxed in ωB97X-D3(BJ), in PySCF.", "cross_section": "The binary-encounter-Bethe (BEB) model of Kim and Rudd (Phys. Rev. A 50, 3954), a formula with no fitted constant, on the binding and kinetic energies of Hartree–Fock orbitals from PySCF 2.15.1. Those are in def2-TZVP. The level with the largest share (49%) of the orbital that ωB97X-D3(BJ)'s ion lacks is moved to ωB97M-V's vertical ionisation energy, as is any that lies above that, and the others keep Hartree–Fock's energies, which are often too deep. The rates depend strongly on those levels, so they're rougher than the peak. It's the total over all the ions that a collision gives, but leaves out excitation followed by autoionisation. Orbitals of like energies are listed together. Atoms beyond Ne have that basis uncontracted, and SBKJC core potentials, after Huo and Kim (Chem. Phys. Lett. 319, 576). Ionisation from those cores is left out.", "on_G₀W₀'s_levels": "The same sum, on ωB97X-D3(BJ)'s orbitals in that basis, with their binding energies from PySCF's G₀W₀ (density-fitted, by analytic continuation), and with no level moved. Each estimates a band of the photoelectron spectrum, without spin–orbit coupling, though beyond about 20 eV a real band often breaks up into satellites. Levels that DFT puts deeper than 40 eV only keep DFT's energies, and are marked so. A level's make-up is Löwdin's, in the free atoms' orbitals.", "dipole_and_polarisability": "ωB97M-V without its VV10 term, in PySCF, with all electrons in x2c-TZVPPall and diffuse functions. The polarisability is the electronic part alone, from the dipole in small static fields."}, "checks_against_measurements": ["On 13 measured peak cross sections of main-group molecules (etchants, CO2 and halides of Si, Ga, Ge and Sn), BEB on Hartree–Fock's levels is off by a mean of 1.54 Å² (20.6%), and it misses the limits that were set beforehand (20% in values, 50% in their differences, and 85% of those with the right sign). Its mean signed error is -9.8%, and its largest is 3.71 Å². Its differences between related molecules are 38% off, and 10 of the 11 that are clearly not zero have the right sign. On those 13, BEB on G₀W₀'s levels is off by 22.7%, and misses the limits too. On 7 more (alcohols, oxides of nitrogen and C2H2), which are too few to judge, the two are off by 12.5% and 20.6%, or 16.1% and 19.5% with a rough value for SiMe4.", "The rates, and the cross sections away from the peak, aren't checked.", "On 240 measured photoelectron bands up to 20 eV, of 50 small closed-shell molecules with no metal (matched in order), G₀W₀ is off by a mean of 0.24 eV (1.6%) and at most 1.0 eV, which passes the limit of 3% that was set beforehand. On 58 measured first bands of closed shells, many with heavy atoms, G₀W₀ is off by a mean of 0.15 eV (1.3%) and at most 0.5 eV, which passes the limit of 3% that was set beforehand. Radicals' aren't checked.", "On 16 measured polarisabilities (of hydrides, halides, three metallocenes and OsO4), ωB97M-V is off by a mean of 0.31 Å³ (3.6%), which passes the limit of 6% that was set beforehand, as do its trends. It had no case like this one, so this counts as unchecked."], "vertical_ionisation_energy_eV": {"ωB97M-V": 11.22, "PBE0-D3(BJ)": 10.74, "r²SCAN-D4": 10.39, "B2GP-PLYP-D3(BJ)": 11.41, "CCSD(T)": 11.46}, "Hartree–Fock_orbitals_[binding_eV,kinetic_eV,electrons]": [[12.4, 26.4, 2, "moved to the ionisation energy"], [12.6, 23.8, 2], [13.0, 24.6, 4], [13.3, 44.4, 2], [14.1, 55.4, 2], [14.3, 27.7, 2], [15.4, 26.3, 2], [17.7, 61.8, 2], [17.8, 48.7, 2], [18.5, 51.8, 2], [19.1, 92.3, 2], [19.7, 86.2, 4], [21.0, 82.0, 4], [22.8, 61.1, 2], [23.8, 74.2, 4], [26.0, 64.4, 2], [29.2, 54.5, 2], [29.3, 17.5, 2], [29.7, 19.7, 2], [37.5, 68.0, 2], [45.9, 105.1, 4], [48.4, 91.6, 2], [311.5, 436.2, 4], [559.7, 794.4, 2], [718.2, 1013.4, 6]], "BEB_cross_section_Å²": {"12 eV": 0.0853, "15 eV": 1.12, "20 eV": 3.86, "30 eV": 8.63, "50 eV": 13.4, "70 eV": 14.9, "100 eV": 15.2, "200 eV": 12.8, "500 eV": 7.89, "1000 eV": 4.89}, "its_peak": {"eV": 88, "Å²": 15.2}, "BEB_rate_coefficient_for_Maxwellian_electrons_m³_per_s": {"kT = 2 eV": {"value": 1.5e-16, "with_the_methods'_highest_and_lowest_ionisation_energies": [1.4e-16, 1.9e-16]}, "kT = 3 eV": {"value": 1.7e-15, "with_the_methods'_highest_and_lowest_ionisation_energies": [1.6e-15, 1.9e-15]}, "kT = 5 eV": {"value": 1.4e-14, "with_the_methods'_highest_and_lowest_ionisation_energies": [1.3e-14, 1.5e-14]}, "kT = 10 eV": {"value": 8.5e-14, "with_the_methods'_highest_and_lowest_ionisation_energies": [8.4e-14, 8.8e-14]}}, "on_G₀W₀'s_levels": {"G₀W₀_levels_[binding_eV,kinetic_eV,electrons,make-up]": [[11.6, 42.1, 2, "52% Cl 3p, 39% O 2p"], [12.1, 30.3, 4, "78% Cl 3p"], [12.3, 38.8, 2, "59% Cl 3p, 30% O 2p"], [12.5, 23.8, 2, "86% Cl 3p"], [12.7, 45.0, 2, "38% Cl 3p, 38% O 2p"], [13.6, 25.1, 2, "83% Cl 3p"], [14.6, 28.1, 2, "70% Cl 3p"], [15.9, 71.3, 2, "54% F 2p, 24% C 2p"], [16.6, 65.3, 4, "45% F 2p, 20% O 2p"], [16.6, 94.0, 2, "96% F 2p"], [17.5, 85.3, 2, "86% F 2p"], [17.6, 60.4, 2, "45% F 2p, 24% C 2p"], [18.3, 82.4, 2, "92% F 2p"], [18.5, 74.0, 2, "78% F 2p"], [20.4, 55.8, 2, "42% F 2p, 22% C 2p"], [21.6, 75.4, 4, "72% F 2p"], [23.4, 66.2, 2, "44% F 2p"], [24.9, 14.8, 2, "85% Cl 3s"], [25.3, 16.3, 2, "79% Cl 3s"], [25.8, 63.1, 2, "28% C 2s, 21% F 2p"], [32.0, 67.9, 2, "59% O 2s"], [39.7, 105.5, 4, "82% F 2s"], [40.8, 89.9, 2, "68% F 2s", "DFT's"], [285.0, 435.7, 4, "100% C 1s", "DFT's"], [523.2, 793.8, 2, "100% O 1s", "DFT's"], [676.2, 1012.8, 6, "100% F 1s", "DFT's"]], "BEB_cross_section_Å²": {"12 eV": 0.0327, "15 eV": 1.48, "20 eV": 4.72, "30 eV": 10.2, "50 eV": 15.4, "70 eV": 17.0, "100 eV": 17.1, "200 eV": 14.3, "500 eV": 8.8, "1000 eV": 5.43}, "its_peak": {"eV": 86, "Å²": 17.3}, "BEB_rate_coefficient_for_Maxwellian_electrons_m³_per_s": {"kT = 2 eV": 1.9e-16, "kT = 3 eV": 2.1e-15, "kT = 5 eV": 1.6e-14, "kT = 10 eV": 1e-13}, "agreement": "Its first level, at 11.57 eV, is 3% above ωB97M-V's vertical ionisation energy. Its peak is 13% above that on Hartree–Fock's levels, and its rate at kT = 3 eV is 24% above theirs."}, "in_ωB97M-V": {"dipole_moment_D": 3.28, "mean_polarisability_Å³": 11.6}, "atoms_in_ωB97X-D3(BJ)_Å": "Al 0.000 0.000 0.000; Cl 0.356 -0.599 1.965; Cl -0.591 1.952 -0.383; F -1.866 -1.460 -2.579; C -1.340 -2.043 -1.514; F -1.665 -1.178 -0.425; F -1.979 -3.175 -1.277; C 0.179 -2.159 -1.539; O 0.725 -0.911 -1.270; H 0.458 -2.917 -0.795; H 0.468 -2.514 -2.533", "run_times": ["ωB97X-D3(BJ) relaxations of a neutral species, with its vibrations, and its single points in four functionals and with spin–orbit coupling, and its ions at that structure, its Hartree–Fock orbitals and its dipole in small fields, in PySCF (11 atoms): 1,043 s on 8 vCPUs (AMD EPYC).", "ωB97X-D3(BJ) single points of a neutral and its cation, with the neutral's Hartree–Fock orbitals and G0W0 levels, in PySCF (11 atoms): 164 s on 8 vCPUs (AMD EPYC)."]}